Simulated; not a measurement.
{"formula": "LiY(CO3)2", "space_group": "C2/c", "property": "spin–orbit splittings at the band edges", "method": {"name": "r²SCAN with spin–orbit coupling", "program": "dft", "known_error": "In our tests on 11 semiconductors with no atom heavier than tellurium, r²SCAN's split-off energies were typically 5% under the measured ones (in Carrier and Wei, arXiv:cond-mat/0403409), while its gaps are usually too narrow, and its spin splittings have had only one test against measurement (Sakano et al., arXiv:1205.3005)."}, "notes": ["The bands, and so the gap, were made self-consistent with spin–orbit coupling, with no atom moved.", "The crystal has an inversion, which with time reversal keeps every level twofold, so no band's spins are split.", "Coordinates of k are in the reciprocal axes of the conventional cell.", "The remaining notes are on the crystal's structure and ground state.", "The gap in r²SCAN is typically 20 to 30% too narrow, by our tests."], "values": {"r²SCAN_gap_without_the_coupling_eV": 5.49, "r²SCAN_gap_with_the_coupling_eV": 5.49, "valence_top_at": "zone-boundary point k = (1, 0, 0)", "conduction_bottom_at": "near k = (0.33, 0, −0.12)", "valence_spin_splitting_meV": 0, "valence_spin_splitting_coefficient_α_eV_Å": 0, "conduction_spin_splitting_meV": 0, "conduction_spin_splitting_coefficient_α_eV_Å": 0}, "structure": {"cell": {"a": 9.701, "b": 7.593, "c": 6.697, "beta": 123.93}, "sites": [["Li", "4e", 0, 0.2461, 0.25], ["Y", "4e", 0, 0.8045, 0.25], ["C", "8f", 0.2288, 0.449, 0.6296], ["O", "8f", 0.1184, 0.3306, 0.5627], ["O", "8f", 0.1193, 0.0746, 0.1902], ["O", "8f", 0.1987, 0.4049, 0.0182]], "relaxed_in": "r²SCAN", "starting_structure": "a guess, made by putting other elements into another crystal's structure, and relaxing or resizing it with learned potentials"}, "ground_state": {"method": "r²SCAN", "program": "dft", "energy_above_hull_meV_per_atom": 0, "magnetic_order": "none"}, "notes_on_the_results": {"notes": ["Without the coupling, neither edge is a threefold level that lies clear of the other bands, so no split-off energy is given."]}, "run_times": {"this_property": ["r²SCAN+SOC single point with band energies (20 atoms, 48 k-points, with a search for the band edges over many further k-points): 11 s on 16 vCPUs (Intel Xeon)."]}}